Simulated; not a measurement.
{"formula": "Na2NiO2", "space_group": "Cmc2_1", "property": "large polarons", "method": {"name": "r²SCAN+U (U = 2.4 eV on Ni), by Fröhlich's model and Feynman's solution of it, from the band masses, the Born charges and the vibrations at Γ", "program": "dft", "known_error": "In our tests on six simple semiconductors and halides, the electrons' coupling lay within 20% of the value that follows from measurements in five (listed by Devreese, arXiv:cond-mat/0004497) and was half of it in CuCl (whose measured phonon we took from memory), and holes, edges of d or f bands and compounds of Pb, Bi or Po weren't tested."}, "notes": ["Masses are in electron masses, at the polar phonons' energy from each band edge, and α is the Fröhlich coupling. The model leaves out short-range forces, which can trap a carrier whatever its α.", "Here k is in the reciprocal vectors of the cell that is given.", "The remaining notes are on the crystal's structure and ground state.", "In a compound of low-spin Fe, Co or Ni without moments, the gap in r²SCAN+U can be too wide as well as too narrow."], "values": {"electron_frohlich_coupling": 4.49, "electron_polaron_binding_meV": 234, "electron_polaron_mass_m_e": null, "hole_frohlich_coupling": null, "hole_polaron_binding_meV": null, "hole_polaron_mass_m_e": null, "mean_longitudinal_polar_phonon_meV": 51}, "structure": {"cell": {"a": 2.811, "b": 10.034, "c": 8.233}, "sites": [["Na", "4a", 0, 0.1041, 0], ["Na", "4a", 0, 0.3501, 0.1781], ["Ni", "4a", 0, 0.3785, 0.8459], ["O", "4a", 0, 0.0199, 0.2578], ["O", "4a", 0, 0.2212, 0.4406]], "relaxed_in": "r²SCAN+U (U = 2.4 eV on Ni)", "starting_structure": "a measured one from the Crystallography Open Database"}, "ground_state": {"method": "r²SCAN+U", "program": "dft", "energy_above_hull_meV_per_atom": 0, "magnetic_order": "none"}, "notes_on_the_results": {"notes": ["ε∞ is 3.70 and ε₀ is 7.32, and 1/ε∞ − 1/ε₀, as a mean over directions, is 0.135. The longitudinal polar modes that screen most lie between 26 and 83 meV. One mean stands for them only roughly.", "Electrons, at a point near k = (0.26, 0.64, 0.07): the conductivity mass is 2.3, and α uses ⟨√m⟩² = 3.5. Summed over the polar modes, α is 4.49, and with a mean phonon of 49 meV the length √(ħ/2mω) is 4.7 Å. The polaron is bound by 234 meV, and its mass is 12. With the band's anisotropy, the coupling adds to the polaron's mass, to first order, as α = 6.71 would in a round band. By direction and band, the masses run from about 0.86 to 19 or more, so one mass stands for them only roughly. The polaron's mass counts as no value, since at so strong a coupling it rises steeply with any error in α, and the carrier may trap itself.", "Holes, at the zone-boundary point k = (0.5, 0.5, 0): the conductivity mass is 3.5, and α uses ⟨√m⟩² = 7.3. Summed over the polar modes, α is 6.43, and with a mean phonon of 49 meV the length √(ħ/2mω) is 3.3 Å. The polaron is bound by 358 meV, and its mass is 120. With the band's anisotropy, the coupling adds to the polaron's mass, to first order, as α = 10.91 would in a round band. By direction and band, the masses run from about 1.2 to 130 or more, so one mass stands for them only roughly. The polaron's binding and mass are unsure, since so strongly coupled a carrier may well trap itself and hop, which a large polaron's model doesn't describe. Many carriers would lie further from the edge than the band was followed, so the conductivity mass and the polaron's mass are rough. None of these numbers for the holes counts as a value, since in r²SCAN+U another valley at a point near k = (0, 1, 0.47), or a flat stretch of the band, lies within 0.05 eV of their edge, and the model leaves that out.", "Each band within 0.12 eV of an edge is calculated out to 0.4 Å⁻¹ from it, and interpolated smoothly between the calculated directions. The conductivity mass is from the carriers' mean squared speed in those bands, by Boltzmann's weights. Their kT is set to two fifths of the phonons' energy, so that a parabolic band's current would be carried at that energy.", "For the coupling and the range of masses, a band is taken as a parabola in each direction, which understates α and the polaron's mass where it flattens further out. Where it doesn't reach the phonons' energy, the parabola is fitted where it comes nearest to that, and is rough. In the coupling, a split-off band counts by its Boltzmann factor at 300 K, or is left out if it's over 0.04 eV away and flat in some direction. A polaron's mass is the conductivity mass times the factor that Feynman's whole solution gives for the ellipsoid that best fits its band."]}, "run_times": {"this_property": ["r²SCAN+U DFPT Γ-point phonons, permittivity and Born charges with their ground state (10 atoms, 144 k-points, further k-points of its own for the field's response): 48 s on 16 vCPUs (Intel Xeon).", "r²SCAN+U single point with band energies (10 atoms, 432 k-points, bands at 393 k-points): 25 s on 16 vCPUs (Intel Xeon).", "r²SCAN+U single point with band energies, 5 runs (10 atoms, 432 k-points): from 17 s (bands at 4 k-points) to 39 s (bands at 91 k-points) on 4 vCPUs (Intel Xeon), summing to 2.0 min.", "Together these used 28 vCPU-minutes."]}}